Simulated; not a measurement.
{"formula": "Ca3CeMn4O12", "space_group": "Pm", "property": "relaxed structure and formation energy", "method": {"name": "r²SCAN+U (U = 1 eV on Ce and 1.7 eV on Mn)", "program": "dft", "known_error": "On oxides and halides of Ce and uranium in our tests, it missed measured formation enthalpies by 0.04 eV per atom on average."}, "notes": ["A learned potential took the relaxation's first steps, and DFT finished it. No distortion of lower symmetry was looked for, except any that an order of spins or orbitals brings, so the crystal may be unstable against one.", "The hull is built from a list of measured and predicted phases of these elements, in the same method. Most of those were relaxed by a learned potential and then loosely by DFT, which in a few left the potential's cell as it was.", "The energies of the metals with a U, and of O₂, F₂ and Cl₂, each have a shift that is fitted to measured formation enthalpies.", "The states at the Fermi level are averaged over about 0.1 eV.", "A label such as Ca1 counts that element's sites, in the structure's order.", "The formation energy is relative to fcc Ca, Ce's fitted energy, Mn's fitted energy and O₂'s fitted energy.", "Our list of phases has no other structure of this formula, so none was compared.", "r²SCAN+U can choose the wrong magnetic order, or give one to a crystal that really has none."], "caution": "Some of these results are doubtful; see the notes after them.", "values": {"formation_energy_eV_per_atom": -2.696, "energy_above_hull_meV_per_atom": 11, "band_gap_eV": 0.0, "states_at_fermi_level_per_eV_per_atom": 0.15, "unenhanced_sommerfeld_coefficient_mJ_per_K2_per_mol_of_atoms": 0.34, "density_g_per_cm3": 5.13, "volume_Å3_per_atom": 10.89, "magnetic_order": "ferromagnetic", "kind_of_order_is_decided_in_this_method": true, "net_moment_μB_per_formula_unit": 14.0, "dimensions_of_bonding": 3, "is_polar": true, "nearest_neighbours_Å": {"Mn–O": 1.91, "Ce–O": 2.28, "Ca–O": 2.31}, "neighbours": {"Ca1 and Ca2": "8 O at 2.31 to 2.73 Å [2 more O at 3.04 to 3.12 Å]", "Ca3": "8 O at 2.32 to 2.62 Å [2 more O at 3.05 to 3.10 Å]", "Ce": "8 O at 2.28 to 2.55 Å [2 more O at 3.09 to 3.14 Å]", "Mn1 and Mn2": "6 O at 1.91 to 1.99 Å [MnO₆ octahedron, angles 85 to 94°]", "O1 and O2": "2 Mn at 1.91 Å (153° apart) and 2 Ca at 2.31 to 2.40 Å", "O3 and O4": "2 Mn at 1.96 to 1.97 Å (153 to 155° apart), 1 Ca at 2.32 to 2.43 Å and 1 Ce at 2.28 to 2.37 Å", "O5 and O8": "2 Mn at 1.93 to 1.99 Å (150 to 156° apart), 2 Ca at 2.36 to 2.64 Å and 1 Ce at 2.30 to 2.55 Å", "O6": "2 Mn at 1.93 Å (154° apart) and 3 Ca (1 at 2.34, 1 at 2.58 and 1 at 2.62 Å)", "O7": "2 Mn at 1.96 and 1.97 Å (152° apart), 2 Ca at 2.36 and 2.73 Å and 1 Ce at 2.46 Å"}, "shortest_distances_of_other_pairs_Å": {"Ca–Mn": 3.07, "Ce–Mn": 3.11, "Mn–Mn": 3.71, "Ca–Ca": 3.72, "Ca–Ce": 3.73}, "lowest_mixture_of_other_formulas": [{"formula": "CaMn2O4", "space_group": "Pbcm", "share_of_atoms": 0.35, "formation_energy_eV_per_atom": -2.469}, {"formula": "Ca2Mn3O8", "space_group": "C2/m", "share_of_atoms": 0.325, "formation_energy_eV_per_atom": -2.432, "structure_is_from": "the Materials Project"}, {"formula": "Ca2MnO4", "space_group": "I4_1/acd", "share_of_atoms": 0.175, "formation_energy_eV_per_atom": -2.784, "structure_is_from": "the Materials Project"}, {"formula": "CeO2", "space_group": "Fm-3m", "share_of_atoms": 0.15, "formation_energy_eV_per_atom": -3.768, "structure_is_from": "the Materials Project"}], "energy_above_that_mixture_meV_per_atom": 11}, "structure": {"cell": {"a": 5.322, "b": 7.538, "c": 5.428, "beta": 90.49}, "sites": [["Ca", "1a", 0, 0, 0], ["Ca", "1a", 0.4792, 0, 0.5022], ["Ca", "1b", 0.4994, 0.5, 0.5922], ["Ce", "1b", 0.9813, 0.5, 0.0963], ["Mn", "2c", 0.488, 0.2458, 0.0456], ["Mn", "2c", 0.9925, 0.2462, 0.5485], ["O", "1a", 0.5681, 0, 0.0709], ["O", "1a", 0.9095, 0, 0.567], ["O", "1b", 0.0679, 0.5, 0.5246], ["O", "1b", 0.4043, 0.5, 0.0285], ["O", "2c", 0.1948, 0.2172, 0.2498], ["O", "2c", 0.2848, 0.2106, 0.7542], ["O", "2c", 0.7068, 0.2992, 0.3295], ["O", "2c", 0.7855, 0.296, 0.8438]], "relaxed_in": "r²SCAN+U (U = 1 eV on Ce and 1.7 eV on Mn)", "before_relaxation": {"source": "a guess, made by putting other elements into another crystal's structure, and relaxing or resizing it with learned potentials", "space_group": "Pm", "cell": {"a": 5.295, "b": 7.499, "c": 5.417, "beta": 90.64}, "sites": [["Ca", "1a", 0, 0, 0], ["Ca", "1a", 0.4795, 0, 0.5022], ["Ca", "1b", 0.4999, 0.5, 0.5862], ["Ce", "1b", 0.984, 0.5, 0.0875], ["Mn", "2c", 0.4896, 0.246, 0.0434], ["Mn", "2c", 0.992, 0.2466, 0.5453], ["O", "1a", 0.5635, 0, 0.0674], ["O", "1a", 0.9153, 0, 0.5599], ["O", "1b", 0.0627, 0.5, 0.527], ["O", "1b", 0.4154, 0.5, 0.0271], ["O", "2c", 0.1979, 0.2197, 0.2519], ["O", "2c", 0.2809, 0.2127, 0.7559], ["O", "2c", 0.7086, 0.2954, 0.3252], ["O", "2c", 0.7824, 0.2905, 0.8353]]}}, "notes_on_the_results": {"notes": ["Through its 8 O, Ca1 shares faces with 2 Mn, edges with 2 Ca, 2 Ce and 4 Mn, and corners with 6 Ca and 2 Mn. Through its 8 O, Ca2 shares faces with 2 Mn, edges with 4 Ca and 4 Mn, and corners with 2 Ca, 4 Ce and 2 Mn. Through its 8 O, Ca3 shares faces with 2 Mn, edges with 2 Ca, 2 Ce and 4 Mn, and corners with 4 Ca, 2 Ce and 2 Mn. Through its 8 O, Ce shares faces with 2 Mn, edges with 4 Ca and 4 Mn, and corners with 6 Ca and 2 Mn. Through its 6 O, Mn1 shares faces with 2 Ca, edges with 2 Ca and 2 Ce, and corners with 2 Ca and 6 Mn (Mn–O–Mn 150 to 156°). Through its 6 O, Mn2 shares faces with 1 Ca and 1 Ce, edges with 4 Ca, and corners with 1 Ca, 1 Ce and 6 Mn (Mn–O–Mn 150 to 156°).", "The relaxed crystal is itself among the listed phases, one built by analogy with a form of Ca₃LaMn₄O₁₂.", "Occupations of the f and d shells' natural orbitals, out of 1 for each spin, with U = 1 eV on Ce and 1.7 eV on Mn: Ce, majority 0.12, 0.11, 0.08, 0.06, 0.05, 0.04, 0.03 and minority 0.09, 0.08, 0.06, 0.04 × 2, 0.03, 0.02; Mn1, majority 0.99 × 3, 0.63, 0.62 and minority 0.24 × 2, 0.11, 0.10 × 2; Mn2, majority 0.99 × 3, 0.68, 0.60 and minority 0.24, 0.22, 0.11, 0.10, 0.09.", "The electrons with a U may settle in several states, and this is the lowest that a search found in this cell.", "Its Fermi level lies about 0.9 eV above a gap of about 0.6 eV, with 2 electrons between them for every 20 atoms.", "The crystal comes out as a metal with its U, which suits insulators: a U favours moments, and an order of charges or orbitals that would open a gap can be missed."]}, "run_times": {"relaxation_and_ground_state": ["The learned potential PET-OMat, first guess at the structure, which DFT may not use (20 atoms): 9 s on 4 vCPUs (Intel Xeon).", "r²SCAN+U single point, 18 runs (20 atoms, spin-polarised): from 56 s (24 k-points, light settings) to 2.4 min (45 k-points) on 4 vCPUs (Intel Xeon), summing to 29 min.", "r²SCAN+U single point, 42 runs (spin-polarised): from 38 s (20 atoms, 150 k-points, light settings) to 9.6 min (40 atoms, 200 k-points) on 16 vCPUs (Intel Xeon), summing to 1.9 h.", "r²SCAN+U search for the lowest filling of the orbitals, 3 runs (20 atoms, 12 k-points, spin-polarised, light settings): 38 s to 4.3 min each on 4 vCPUs (Intel Xeon), summing to 6.9 min.", "r²SCAN+U relaxation, 10 runs (spin-polarised): from 11 min (20 atoms, 200 k-points, 8 steps) to 50 min (40 atoms, 200 k-points, 5 steps) on 16 vCPUs (Intel Xeon), summing to 3.9 h.", "r²SCAN+U single point with band energies, 2 runs (20 atoms, 420 k-points, spin-polarised): 3.3 min (bands at 26 k-points) and 7.3 min (bands at 301 k-points) on 16 vCPUs (Intel Xeon).", "Together these used 98 vCPU-hours."]}}